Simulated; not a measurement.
{"formula": "Y2Ni3AgGe4", "space_group": "P-4m2", "property": "electric field gradients and quadrupole couplings", "method": {"name": "r²SCAN", "program": "our DFT code", "known_error": "In our tests on 74 crystals, 83 quadrupole couplings of various elements lay typically 10% from the measured ones, and within 25% four times in five, though small ones can be far off."}, "notes": ["The gradients are for atoms at rest. Vzz is the tensor's principal value of largest size. A coupling is the size of eQVzz/h, for the isotope's tabulated quadrupole moment Q (Stone, IAEA, INDC(NDS)-0833, 2021). A site's number counts its element's sites in the structure's order."], "caution": "Some of these results are doubtful; see the notes after them.", "values": {"sites": {"Y": {"Vzz_1e21_V_per_m2": 2.35, "asymmetry": 0.3}, "Ni1": {"Vzz_1e21_V_per_m2": -0.06, "asymmetry": 0.0, "isotope": "61Ni", "quadrupole_coupling_size_MHz": 0.234, "highest_NQR_line_MHz": 0.117}, "Ni2": {"Vzz_1e21_V_per_m2": -1.3, "asymmetry": 0.19, "isotope": "61Ni", "quadrupole_coupling_size_MHz": 5.09, "highest_NQR_line_MHz": 2.56}, "Ag": {"Vzz_1e21_V_per_m2": -0.01}, "Ge1": {"Vzz_1e21_V_per_m2": -7.44, "asymmetry": 0.0, "Vzz_axis": "along c", "isotope": "73Ge", "quadrupole_coupling_size_MHz": 35.2, "highest_NQR_line_MHz": 5.87}, "Ge2": {"Vzz_1e21_V_per_m2": -7.84, "asymmetry": 0.0, "Vzz_axis": "along c", "isotope": "73Ge", "quadrupole_coupling_size_MHz": 37.1, "highest_NQR_line_MHz": 6.19}, "Ge3": {"Vzz_1e21_V_per_m2": 1.31, "asymmetry": 0.35, "Vzz_axis": "at right angles to c", "isotope": "73Ge", "quadrupole_coupling_size_MHz": 6.21, "highest_NQR_line_MHz": 1.03}}}, "structure": {"cell": {"a": 4.11, "c": 9.842}, "sites": [["Y", "2g", 0, 0.5, 0.2582], ["Ni", "1a", 0, 0, 0], ["Ni", "2g", 0, 0.5, 0.6169], ["Ag", "1b", 0.5, 0.5, 0], ["Ge", "1c", 0.5, 0.5, 0.5], ["Ge", "1d", 0, 0, 0.5], ["Ge", "2g", 0, 0.5, 0.8514]], "relaxed_in": "r²SCAN", "starting_structure": "a guess, made by putting other elements into a known structure and scaling its cell"}, "ground_state": {"method": "r²SCAN", "program": "our DFT code", "energy_above_hull_meV_per_atom": 46, "magnetic_order": "none"}, "notes_on_the_results": {"notes": ["By Löwdin's projections, Ge1's p orbital along the axis of Vzz holds 1.16 electrons, and the two across it 0.95 each on average; Ge2's p orbital along the axis of Vzz holds 1.16 electrons, and the two across it 0.95 each on average; Ge3's p orbital along the axis of Vzz holds 1.13 electrons, and the two across it 1.11 each on average. These counts move charge from anions to cations, so they compare only between sites with like neighbours, and to about 0.03 electron. In our tests such counts followed large changes of a gradient, but not always those of about 10%.", "The gradient at Ni1 and Ni2 is less sure than the known error says. In our repeats of gradients over 0.3 × 10²¹ V/m² that passed our other checks, our DFT code's and VASP's sizes differed by over a quarter at 17 of 48 sites of Ni and 12 of 44 of Ir, against 4% of all others.", "At Y, Ni1, Ni2 and Ag, a coarser mesh of k-points may change the gradient by up to a quarter, or by 0.04 × 10²¹ V/m² where it is small.", "At Ag the asymmetry comes out as 0.00. Only Vzz is given as a value, and it shows only that the gradient is near zero, since in a metal so small a one may be mostly the k-mesh's noise."]}, "run_times": {"this_property": ["Our DFT code, r²SCAN single point with electric field gradients (10 atoms, 2,352 k-points): 34 s on 16 vCPUs (AMD EPYC).", "Our DFT code, r²SCAN single point with electric field gradients (10 atoms, 1,152 k-points): 76 s on 4 vCPUs (AMD EPYC).", "Our DFT code, r²SCAN single point (10 atoms, 576 k-points): 52 s on 4 vCPUs (AMD EPYC).", "Together these used 18 vCPU-minutes."]}}